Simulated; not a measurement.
{"title": "Ligand's substitution by a radical, on β-Si₃N₄(0001) with 6.0 NH₂ and 6.0 NH per nm²: first SiH₃(NiPr₂) binds at N–H and loses NiPr₂ as HNiPr₂; and in this step the radical NH₂ replaces the grafted group's H, which leaves as a radical", "sort": "ligand's substitution by a radical", "process": "Steps of this sort occur in a plasma's half-cycle of atomic layer deposition. These molecules and this surface are one of many combinations that were calculated for comparison, and need not be a working process.", "equation": "N–SiH₃* + NH₂ → N–SiH₂(NH₂)* + H", "notation": "A star marks what is bound to the surface. The atoms before a grafted atom count the surface's hydrogens that its ligands have taken, and it may be bonded to more. NiPr₂ is diisopropylamido.", "surface": "β-Si₃N₄(0001) with 6.0 NH₂ and 6.0 NH per nm², carrying the product of N–H* + SiH₃(NiPr₂) → N–SiH₃* + HNiPr₂. Its Si atom is bonded to one NH of the face's own", "molecules": ["SiH₃(NiPr₂), (diisopropylamino)silane (DIPAS)", "NH₂, amino radical"], "series": [{"series": "on β-Si₃N₄(0001) with 6.0 NH₂ and 6.0 NH per nm²: first SiH₃(NiPr₂) binds at N–H and loses NiPr₂ as HNiPr₂; and in this step the radical R replaces the grafted group's H, which leaves as a radical", "what_changes": "the radical R", "here": "NH₂"}], "method": {"slab": "The slab was cut from the bulk crystal, with five atomic planes. Its lowest layers are held at the bulk's places, and their cut bonds are capped with H. Its top was annealed with the learned potential PET-MAD-S 1.6, and r²SCAN+rVV10 then chose among several forms. The cell has r²SCAN+rVV10's own lattice constants. The crystal's own narrow channels run straight through the slab, to its held back. For this record DFT relaxed all but the 60 held atoms of the slab's 162 (Si₄₆N₆₉H₄₇), in a periodic cell of 13.16 by 13.16 Å at 120° (1.50 nm²) that is 27.5 Å high. Any DFT that went into making the slab beforehand, as for its lattice constants, was done in our DFT code, another plane-wave PAW code.", "dft": "Plane-wave PAW DFT in VASP 6.6.1, with a cutoff of 500 eV, the Γ point alone, Gaussian smearing of 0.01 eV and a dipole correction. Each gas is one molecule in a box, at the same cutoff. The PAW datasets are VASP's H_GW, N_GW_new and Si, whose projectors are applied in real space on slabs. Structures were converged on r²SCAN+rVV10's own forces, to 0.03 eV/Å unless a doubt says otherwise, by our optimiser, in which a learned potential only chooses the next point, or for some of this step's minima by a preconditioned L-BFGS on DFT's forces alone. Each energy is then a single point from a fresh start, with its total moment held at a whole number. Where a closed shell on a slab had orbitals that polarise easily, or a narrow gap, a start with opposed moments was tried too, and a triplet if that won, if the gap was narrow or, in r²SCAN+rVV10, if one atom had filled and empty levels close together. A molecule with a small gap was tried at other total moments. Other methods began from r²SCAN+rVV10's moments, and on a slab kept an open shell's total. The lowest state is given, and that search can miss a lower one. The values in HSE06-D3(BJ), rev-vdW-DF2 and RPBE are such single points on r²SCAN+rVV10's structures, and not those methods' own minima or saddles. RPBE has no dispersion term, so can put a state that dispersion binds, as it does a large adsorbed molecule, far too high. Short launches in RPBE start each run, seed its spins, and print the charges of r²SCAN+rVV10's orbitals, which they then hold still. Their energies and forces, of which VASP can warn, aren't used.", "search": "The radical was set down by rule at the 2 most open sites, and the path was sought in DFT from there. A wider search, with a learned potential, gave no path that DFT followed without other bonds changing. Each saddle has a negative curvature in DFT, and was followed down on both sides. Another path, or another reaction altogether, may exist.", "zero_point_terms": "They are harmonic, from the vibrations of 9 atoms at and around the reacting bonds, with all the others held. Each is for r²SCAN+rVV10's own states, and needn't suit a method whose value is between others. DFT's are from central differences of 0.03 Å, which soften the turning of an X–H, so that a free H₂'s or HF's reads up to about 200i cm⁻¹. "}, "known_errors": ["This sort of step hasn't been checked against measurements. Where 17 of our saddles' energies from the gas were set against experiments, mostly for small molecules on silicon and metals, r²SCAN+rVV10 was off by 0.38 eV on average (70% of their mean size), and too low in 16. On the same structures the error was 0.30 eV (55%) in rev-vdW-DF2, 0.28 eV (51%) in RPBE. These checks, and any counts of repeated searches, are from calculations in our DFT code, another code. On our DFT code's structures for 81 cases, VASP's barriers and energies differed from that code's by a mean 0.016 eV in r²SCAN+rVV10 (1.4% of their mean size), by 0.009 eV or less in HSE06-D3(BJ) and RPBE (under 1%), and by 0.031 eV in rev-vdW-DF2 (3%). In the 38 quickest of 64 cases that were repeated whole, r²SCAN+rVV10's values differed by a median 0.013 eV (1%). But three of those searches ended with another path or site, and had values up to fourfold, or 1.5 eV, apart.", "In our DFT code, a finer k-mesh moved barriers and reaction energies by under 0.01 eV on average (under 1%), and by 0.17 eV at most.", "Energies are electronic ones, extrapolated to no smearing, with no zero-point, thermal or entropy terms and no spin–orbit coupling. They hold for this slab and coverage, and the slab's size wasn't varied for this case."], "reacting_bonds": {"site_and_mechanism": "at the grafted Si", "bonds_to_form": ["Si159–N163"], "bonds_to_break": ["Si159–H160"]}, "outcome": "One saddle was found on the path. The path's largest rise is from the path's end to the products apart.", "values": [{"quantity": "barrier", "definition": "The energy of the saddle less that of the path's start.", "eV": {"r²SCAN+rVV10": 0.06, "HSE06-D3(BJ)": 0.08, "rev-vdW-DF2": -0.04, "RPBE": 0.07}, "agreement": "The slab's 3 methods with dispersion disagree on the sign, and span 0.12 eV.", "zero_point_term_to_add_eV": {"r²SCAN+rVV10": 0.05}}, {"quantity": "saddle's energy from the gas", "definition": "The energy of the saddle less that of the reactants apart. It's negative where the saddle lies below the gas's level.", "eV": {"r²SCAN+rVV10": -0.04, "HSE06-D3(BJ)": 0.01, "rev-vdW-DF2": -0.15, "RPBE": 0.08}, "agreement": "The slab's 3 methods with dispersion lie on both sides of zero, and span 0.16 eV. RPBE, without dispersion, has the opposite sign to r²SCAN+rVV10.", "zero_point_term_to_add_eV": {"r²SCAN+rVV10": 0.1}}, {"quantity": "reverse barrier", "definition": "The energy of the saddle less that of the path's end.", "eV": {"r²SCAN+rVV10": 0.73, "HSE06-D3(BJ)": 0.77, "rev-vdW-DF2": 0.63, "RPBE": 0.36}, "agreement": "The slab's 3 methods with dispersion span 0.14 eV, or 19% of r²SCAN+rVV10's value.", "zero_point_term_to_add_eV": {"r²SCAN+rVV10": 0.07}}, {"quantity": "largest rise", "definition": "Each method's own largest rise from one state to a later one, between the reactants and the products, among the states that it calculated. In r²SCAN+rVV10 it's from the path's end to the products apart.", "eV": {"r²SCAN+rVV10": 0.12, "HSE06-D3(BJ)": 0.08, "rev-vdW-DF2": 0.13, "RPBE": 0.08}, "agreement": "The slab's 3 methods with dispersion span 0.05 eV, or 42% of r²SCAN+rVV10's value.", "zero_point_term_to_add_eV": {"r²SCAN+rVV10": -0.04}}, {"quantity": "adsorption energy", "definition": "The energy of the path's start less that of the reactants apart. It's negative where the gas binds, before it reacts. That state is only where the aimed path led.", "eV": {"r²SCAN+rVV10": -0.09, "HSE06-D3(BJ)": -0.08, "rev-vdW-DF2": -0.11, "RPBE": 0.01}, "agreement": "The slab's 3 methods with dispersion agree on the sign, and span 0.03 eV.", "zero_point_term_to_add_eV": {"r²SCAN+rVV10": 0.05}}, {"quantity": "reaction energy", "definition": "The energy of the products apart less that of the reactants apart. It's negative where the step releases energy. The surface after was relaxed from this path's end, and may not be in its lowest form.", "eV": {"r²SCAN+rVV10": -0.64, "HSE06-D3(BJ)": -0.74, "rev-vdW-DF2": -0.64, "RPBE": -0.4}, "agreement": "The slab's 3 methods with dispersion agree on the sign, and span 0.10 eV, or 16% of r²SCAN+rVV10's value. RPBE, without dispersion, has the same sign as r²SCAN+rVV10.", "zero_point_term_to_add_eV": {"r²SCAN+rVV10": -0.01}}, {"quantity": "reaction energy before anything leaves", "definition": "The energy of the path's end less that of the reactants apart.", "eV": {"r²SCAN+rVV10": -0.77, "HSE06-D3(BJ)": -0.77, "rev-vdW-DF2": -0.77, "RPBE": -0.28}, "agreement": "The slab's 3 methods with dispersion agree on the sign, and span 0.00 eV, or 0% of r²SCAN+rVV10's value. RPBE, without dispersion, has the same sign as r²SCAN+rVV10.", "zero_point_term_to_add_eV": {"r²SCAN+rVV10": 0.03}}, {"quantity": "desorption energy of what leaves", "definition": "The energy of the products apart less that of the path's end. It includes the surface's relaxation afterwards, and no barrier to it was searched for.", "eV": {"r²SCAN+rVV10": 0.12, "HSE06-D3(BJ)": 0.02, "rev-vdW-DF2": 0.13, "RPBE": -0.12}, "agreement": "The slab's 3 methods with dispersion agree on the sign, and span 0.11 eV, or 92% of r²SCAN+rVV10's value. RPBE, without dispersion, has the opposite sign to r²SCAN+rVV10.", "zero_point_term_to_add_eV": {"r²SCAN+rVV10": -0.04}}], "rate_constants": {"about": "log₁₀ of rates in s⁻¹ over one saddle at one site, by harmonic transition-state theory. Each takes its method's energies, and r²SCAN+rVV10's quantum vibrations of the atoms that the zero-point terms cover, with those under 50 cm⁻¹ raised to that. The spread is that of the methods with dispersion. It isn't the whole error, since tunnelling, other paths, anharmonic motion and the other atoms' entropy are left out. None is given where a barrier is too low for the theory, or from a molecule that the method binds by under 3kT. They haven't been checked against measurements, and aren't rates of growth or etching.", "tables": [{"of": "From the gas over the saddle. It's for a free site and an ideal gas at 1 Torr, and holds while adsorbed molecules mostly desorb again. None is given where they would mostly fill the site.", "rates": [{"celsius": 100, "log10_per_second": {"r²SCAN+rVV10": 2.1, "HSE06-D3(BJ)": 1.6, "rev-vdW-DF2": 3.6, "RPBE": 0.6}, "spread_in_decades": 2.0}, {"celsius": 200, "log10_per_second": {"r²SCAN+rVV10": 2.3, "HSE06-D3(BJ)": 1.9, "rev-vdW-DF2": 3.5, "RPBE": 1.1}, "spread_in_decades": 1.6}, {"celsius": 300, "log10_per_second": {"r²SCAN+rVV10": 2.4, "HSE06-D3(BJ)": 2.1, "rev-vdW-DF2": 3.4, "RPBE": 1.4}, "spread_in_decades": 1.3}, {"celsius": 400, "log10_per_second": {"r²SCAN+rVV10": 2.6, "HSE06-D3(BJ)": 2.2, "rev-vdW-DF2": 3.4, "RPBE": 1.7}, "spread_in_decades": 1.2}]}]}, "notes": ["A separate search over sites and conformers found no product of this equation alone that lies more than 0.05 eV below this path's.", "HSE06-D3(BJ)'s exact exchange is on VASP's coarser grid (PRECFOCK = Fast). "], "states": {"about": "All of these are r²SCAN+rVV10's, unless a key names another method. An atom's number is its place in the cell, and a bonded neighbour is any atom within about 1.3 times the sum of the covalent radii, which at a saddle can be a mere contact. Energies count from the surface before the step, with any arriving gas far away. An imaginary wavenumber is from DFT's curvature along a direction that the optimiser's model gave, so its size is roughly a lower limit. Stiff vibrations are the harmonic ones above 1300 cm⁻¹, of the atoms around the reacting bonds alone. An atom's moment is that within its Voronoi cell. A slab's gap and edges are those of the whole thin slab at its k-points, surface states and underside included, so they aren't the material's own. Where a molecule has no bound empty level, its LUMO is a state of its box. The dipole is the whole cell's, and is positive where its positive end is on top. Bader's charges are from VASP's smooth valence density, in basins that critic2 found, and in tests lay up to 0.23 e from those of our DFT code (about 6% of Si's, and 10% of H's). ", "in_order": [{"state": "the surface before the step", "is": "a minimum", "lengths_Å": {"Si159–H160": 1.49}, "stiff_vibrations_per_cm": [2156, 2178, 2206, 3408], "bonded_neighbours_Å": {"Si159": "H160 1.49, H161 1.49, H162 1.49, N134 1.71", "H160": "Si159 1.49"}, "bader_charges_e": {"Si159": 2.74, "H160": -0.66}, "gap_eV": {"r²SCAN+rVV10": 3.9, "HSE06-D3(BJ)": 4.34}, "band_edges_from_the_vacuum_eV": {"r²SCAN+rVV10": {"highest_filled": -4.54, "lowest_empty": -0.64}, "HSE06-D3(BJ)": {"highest_filled": -5.15, "lowest_empty": -0.81}}, "dipole_e_Å": 0.51}, {"state": "the arriving gas", "is": "a molecule of NH₂", "stiff_vibrations_per_cm": [1527, 3339, 3430], "bonded_neighbours_Å": {"N163": "H164 1.03, H165 1.03"}, "bader_charges_e": {"N163": -0.76}, "moments_muB": {"molecule": 1.0, "N163": 0.86}, "homo_lumo_gap_eV": {"r²SCAN+rVV10": 3.94, "HSE06-D3(BJ)": 5.16}}, {"state": "the path's start", "is": "a minimum", "energy_eV": -0.09, "lengths_Å": {"Si159–N163": 3.04, "Si159–H160": 1.49}, "stiff_vibrations_per_cm": [1525, 2169, 2178, 2194, 3346, 3414, 3437], "bonded_neighbours_Å": {"Si159": "H161 1.49, H162 1.49, H160 1.49, N134 1.71", "H160": "Si159 1.49", "N163": "H165 1.03, H164 1.03"}, "bader_charges_e": {"Si159": 2.74, "H160": -0.65, "N163": -0.82, "sum over the atoms from the gas": -0.02}, "moments_muB": {"cell": 1.0, "N163": 0.83}, "gap_eV": {"r²SCAN+rVV10": 0.93, "HSE06-D3(BJ)": 1.88}, "dipole_e_Å": 0.67}, {"state": "the saddle", "is": "a saddle", "energy_eV": -0.04, "lengths_Å": {"Si159–N163": 2.3, "Si159–H160": 1.52}, "angles_deg": {"H160–Si159–N163": 60}, "stiff_vibrations_per_cm": [1522, 1956, 2182, 2228, 3373, 3404, 3474], "bonded_neighbours_Å": {"Si159": "H161 1.48, H162 1.49, H160 1.52, N134 1.73, N163 2.30", "H160": "Si159 1.52", "N163": "H164 1.02, H165 1.02, Si159 2.30"}, "bader_charges_e": {"Si159": 2.76, "H160": -0.56, "N163": -0.95}, "moments_muB": {"cell": 1.0, "N163": 0.69, "H160": 0.16}, "gap_eV": {"r²SCAN+rVV10": 0.81, "HSE06-D3(BJ)": 1.69}, "dipole_e_Å": 0.83}, {"state": "the path's end", "is": "a minimum", "energy_eV": -0.77, "lengths_Å": {"Si159–N163": 1.72, "Si159–H160": 2.9}, "stiff_vibrations_per_cm": [1560, 2198, 2210, 3394, 3496, 3613], "bonded_neighbours_Å": {"Si159": "H162 1.48, H161 1.49, N134 1.72, N163 1.72", "H160": "none", "N163": "H165 1.01, H164 1.01, Si159 1.72"}, "bader_charges_e": {"Si159": 2.88, "H160": -0.03, "N163": -1.69}, "moments_muB": {"cell": 1.0, "H160": 0.86}, "gap_eV": {"r²SCAN+rVV10": 1.61, "HSE06-D3(BJ)": 3.07}, "dipole_e_Å": 0.41}, {"state": "the surface after the step", "is": "a minimum", "lengths_Å": {"Si159–N163": 1.72}, "stiff_vibrations_per_cm": [1564, 2201, 2210, 3388, 3496, 3615], "bonded_neighbours_Å": {"Si159": "H162 1.48, H161 1.48, N163 1.72, N134 1.72", "N163": "H165 1.01, H164 1.01, Si159 1.72"}, "bader_charges_e": {"Si159": 2.88, "N163": -1.69}, "gap_eV": {"r²SCAN+rVV10": 3.9, "HSE06-D3(BJ)": 4.35}, "band_edges_from_the_vacuum_eV": {"r²SCAN+rVV10": {"highest_filled": -4.63, "lowest_empty": -0.73}, "HSE06-D3(BJ)": {"highest_filled": -5.25, "lowest_empty": -0.9}}, "dipole_e_Å": 0.43}, {"state": "the leaving gas", "is": "an atom of H", "bonded_neighbours_Å": {"H160": "none"}, "bader_charges_e": {"H160": 0.0}, "moments_muB": {"molecule": 1.0, "H160": 1.0}}]}, "structures": {"about": "Positions in Å of the reacting groups and the atoms that hold them, with the vacuum along +z. The slab is periodic in its plane, so two bonded atoms may be printed a cell apart. The minima and saddles are r²SCAN+rVV10's.", "the path's start": "N134 2.00 8.94 14.43; Si159 2.30 9.54 16.00; H160 2.12 8.41 16.95; H161 1.38 10.64 16.39; H162 3.69 10.07 16.15; N163 2.36 9.79 19.04; H164 1.35 9.74 19.24; H165 2.71 8.89 19.41", "the saddle": "N134 2.00 8.96 14.44; Si159 2.43 9.49 16.03; H160 1.65 8.50 16.88; H161 2.00 10.91 16.11; H162 3.90 9.34 16.22; N163 2.44 9.69 18.32; H164 1.51 9.86 18.73; H165 2.78 8.85 18.80", "the path's end": "N134 2.00 8.96 14.44; Si159 1.86 9.58 16.04; H160 -0.09 7.44 15.98; H161 2.85 10.68 16.17; H162 2.19 8.50 17.00; N163 0.34 10.20 16.55; H164 -0.16 10.89 16.00; H165 -0.30 9.61 17.06"}, "run_times": ["search for the lowest product with the learned potential PET-MAD and D3(BJ), 2 runs (165 to 184 atoms): 491 to 1,353 s each on 16 vCPUs (AMD EPYC, Intel Xeon).", "first guesses at the step's saddles with the learned potential PET-MAD and D3(BJ) (184 atoms): 574 s on 16 vCPUs (Intel Xeon).", "relaxations with a learned potential, and not DFT (162 atoms): 45 s on one shared H100.", "checks of the proposed structures with the learned potential PET-MAD and D3(BJ) (184 atoms): 131 s on 8 vCPUs (AMD EPYC).", "search for the step's paths with the learned potential PET-MAD and D3(BJ) (165 atoms): 8,360 s on 16 vCPUs (AMD EPYC).", "single points of a molecule or a capped cluster in HSE06-D3(BJ), ωB97M-V, r²SCAN+rVV10, in a triple-zeta basis, in PySCF, 2 runs (1 to 3 atoms): 4 to 15 s each on 8 vCPUs (Intel Xeon).", "CCSD(T) of a molecule or a capped cluster in a triple-zeta basis, with MP2 in a quadruple-zeta one, in PySCF, 2 runs (1 to 3 atoms): 3 to 13 s each on 8 vCPUs (Intel Xeon)."]}